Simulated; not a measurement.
{"fragment": "COOH", "formula": "CHO2", "covered_by": "CO*, 6 in the cell, or 5.9 a nm²", "face": "Ru(0001)", "about": "Part of a network of reactions for the thermal atomic layer deposition of Ru on itself. The slab was cut from the crystal at rev-vdW-DF2's lattice (a = 2.711, c = 4.276 Å), and is 6.4 Å thick, with its lowest 50% of atoms held. In rev-vdW-DF2's tests of this slab with Cl, CO and an adatom, a finer k-mesh than the energies' moved an energy of adsorption by up to 0.01 eV (0.5%), a wider cell (where the site was the same) by 0.01 eV (0.6%), and more held layers by 0.07 eV (3.3%), where the percentages are of those energies' mean size.", "method": "Plane-wave PAW DFT in our DFT code. rev-vdW-DF2 made the structures and vibrations, from starts that learned potentials proposed, and r²SCAN+rVV10, optB88-vdW and RPBE are single points on those structures. optB88-vdW is close kin to rev-vdW-DF2, so their agreement shows little. RPBE has no dispersion, so it binds large fragments too weakly, to the slab and to each other. A star marks what is adsorbed. Energies are electronic, with no zero-point energy unless they say so. PET-MAD ran with D3 dispersion. The slab is Ru64, with its lowest 32 atoms held, in a cell of 1.02 nm² by 22.5 Å, with a dipole correction. Its k-mesh is 2×2 shifted for structures and 3×3 shifted for energies, which are extrapolated from a Gaussian smearing of 0.2 eV. Each energy had a search for lower electronic states. rev-vdW-DF2's also tested for a magnet, and the other methods have spin only where it found one. In a bond or a structure the slab's atoms are marked (s) and the layer's (l), and z is from the slab's highest atom under the layer alone. Atoms count as bonded within 1.22 times the sum of their covalent radii plus 0.1 Å, and hollows of different stacking aren't told apart. Wavenumbers are with the slab held still, so by the reduced mass the stretch of a bond to one of its atoms is too low, by up to about half where that atom is much the lighter. The layer is held still too, so the stretch of a heavy atom's bond to one of its light atoms can be several times too low. The layer's copies are spectators, and whatever the equation names is added to them. Every structure has that same count, which stay whole on the slab but are arranged anew, and its energy is taken against the layer alone, as its own search arranged it, which needn't be the lowest way. What is added can squeeze the spectators into the rest of a small cell, which can cost more than on a wide face at this coverage. Only a metal atom that is added, bare or in a complex, may bond to spectators, and not if one of its ligands is their like. Any other bond to one counts as another species, and so as another step. Whether such a layer would form, or last at a process's temperature, isn't tested here.", "the_layer_alone_in_rev-vdW-DF2": {"copies_by_their_bonds": {"C to 1 Ru": 6}}, "known_errors": ["Against 9 binding energies of H, O and small molecules on Ru, Rh and Ir, derived from measurements, the mean absolute error was 0.33 eV (29% of the mean size) in rev-vdW-DF2, 0.49 (43%) in r²SCAN+rVV10, 0.33 (29%) in optB88-vdW and 0.29 (25%) in RPBE. In rev-vdW-DF2, all of them were too strong. RPBE's error is mostly that of NH₃ and two alkanes, which it binds too weakly or not at all. In rev-vdW-DF2, 7 differences between them of over 0.2 eV (0.61 on average) were 25% off, and 100% had the right sign. So rev-vdW-DF2 missed our pass mark (0.2 eV and 25%, with differences under 50% off and 85% right in sign). Trends between faces are barely tested. No measured case had a halogen, a precursor or a large ligand, or was on Mo or a compound.", "That check is of clean faces. Among spectators only two values were checked, water's binding among O on Ru and CO's barrier to burning among O on Rh (with 0.44 of a layer, against the measured 0.5), and the mean absolute error was 0.18 eV (20% of the mean size) in rev-vdW-DF2, 0.33 (37%) in r²SCAN+rVV10, 0.18 (21%) in optB88-vdW and 0.27 (30%) in RPBE. These are too few for a pass.", "A lower arrangement may exist. A fragment that is no step's reactant has seldom had such a start.", "Of 161 random states and tops on covered faces, a search twice as long from another seed found one lower by over 0.1 eV for 29 (18%), by 1.12 eV at most, and only a higher one for 25. It found one for 1 of the 2 that had none.", "In 14 random cases with no spin in the narrower cells, VASP's r²SCAN+rVV10 gave the saddles' heights over their two ends within 0.008 eV of this program's on average (1.0% of their mean size), and 0.04 eV at worst."], "search": "The learned potential PET-MAD relaxed 72 starts, and then 32 changes to the lowest. Some were set aside, as it broke up (2 starts); it bonded to a spectator (2 starts). Another learned potential relaxed the lowest again. DFT relaxed 5 of the proposed structures.", "reaction": "2 H2O(g) + CH4(g) → COOH* + 3.5 H2(g)", "its_energy_eV": {"covered": {"rev-vdW-DF2": 0.89, "r²SCAN+rVV10": 1.06, "optB88-vdW": 0.92, "RPBE": 2.23, "range": "1.34 eV, 105% of their mean size (0.17 eV without RPBE)", "signs": "agree"}, "clean": {"rev-vdW-DF2": 1.01, "r²SCAN+rVV10": 1.11, "optB88-vdW": 0.96, "RPBE": 1.88}}, "rise_from_the_clean_face_eV": {"rev-vdW-DF2": -0.13, "r²SCAN+rVV10": -0.05, "optB88-vdW": -0.04, "RPBE": 0.36, "range": "0.49 eV, 338% of their mean size (0.09 eV without RPBE)", "signs": "differ, but only by RPBE's"}, "in_rev-vdW-DF2": {"bonded": "O to 1 Ru; C to 1 Ru", "bonded_on_the_clean_face": "O to 1 Ru; C to 1 Ru", "bonds_to_the_slab_Å": {"O1–Ru(s)": [2.13], "C2–Ru(s)": [2.06]}, "own_bonds_Å": {"O1–C2": 1.27, "C2–O3": 1.32, "O3–H4": 0.99}, "bader_charge_e": -0.31, "bader_charges_e": {"O1": -1.06, "C2": 1.22, "O3": -1.09, "H4": 0.61}, "work_function_eV": {"the_layer_alone": 6.17, "with_it": 6.35}, "wavenumbers_cm-1": "86 141 180 273 357 464 695 720 1155 1242 1409 3363", "to_the_nearest_spectators_Å": ["H4–O(l) 1.93", "O1–C(l) 3.09", "O1–C(l) 3.32"], "structure_Å": "O1 0.00 0.00 1.93; C2 0.70 -1.06 1.82; O3 1.21 -1.51 2.95; H4 1.82 -2.28 2.80; Ru(s) -0.46 0.41 -0.11; Ru(s) 0.86 -1.87 -0.07; O(l) 3.36 -3.41 2.49; C(l) 1.11 2.89 1.86; C(l) -2.08 2.59 1.86"}, "run_times": ["a search for a fragment's layers with the learned potential PET-MAD (104 atoms): 2,716 s on 16 vCPUs (AMD EPYC).", "anneals by molecular dynamics, and relaxations with a learned potential, and not DFT (76 atoms): 101 s on one shared H100.", "relaxations with a learned potential, and not DFT, 2 runs (76 to 80 atoms): 2 to 3 s each on one shared H100.", "rev-vdW-DF2 relaxation of a slab in our DFT code, 9 runs (76 to 80 atoms): 64 to 536 s each on 16 vCPUs (AMD EPYC, Intel Xeon).", "rev-vdW-DF2 single point on a slab in our DFT code, with a search for lower electronic states, 3 runs (76 to 80 atoms): 46 to 543 s each on 16 vCPUs (AMD EPYC, Intel Xeon).", "a search for a fragment's poses with the learned potential PET-MAD (68 atoms): 152 s on 16 vCPUs (AMD EPYC).", "a search for a fragment's poses among spectators with the learned potential PET-MAD (80 atoms): 370 s on 16 vCPUs (Intel Xeon).", "r²SCAN+rVV10 single point on a slab in our DFT code, with a search for lower electronic states, 2 runs (76 to 80 atoms): 111 to 144 s each on 16 vCPUs (AMD EPYC).", "optB88-vdW single point on a slab in our DFT code, with a search for lower electronic states, 2 runs (76 to 80 atoms): 48 to 129 s each on 16 vCPUs (AMD EPYC, Intel Xeon).", "RPBE single point on a slab in our DFT code, with a search for lower electronic states, 2 runs (76 to 80 atoms): 41 to 56 s each on 16 vCPUs (AMD EPYC).", "rev-vdW-DF2 force constants of an adsorbate by finite differences in our DFT code (80 atoms): 456 s on 16 vCPUs (AMD EPYC)."]}